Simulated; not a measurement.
{"formula": "NiMn2O4", "space_group": "Fdd2", "property": "electric field gradients and quadrupole couplings", "method": {"name": "r²SCAN+U (U = 2.4 eV on Ni and 1.7 eV on Mn)", "program": "our DFT code", "known_error": "In our tests on 74 crystals, none a known magnet or with a U, 83 quadrupole couplings lay typically 10% from the measured ones, but small ones can be far off, and in four salts with nearly degenerate d orbitals Fe's Mössbauer splittings were mostly 1.6 to 3 times too large."}, "notes": ["The gradients are for atoms at rest. Vzz is the tensor's principal value of largest size. A coupling is the size of eQVzz/h, for the isotope's tabulated quadrupole moment Q (Stone, IAEA, INDC(NDS)-0833, 2021). A site's number counts its element's sites in the structure's order.", "The gradient at Ni is less sure than the known error says. In our repeats of gradients over 0.3 × 10²¹ V/m² that passed our other checks, our DFT code's and VASP's sizes differed by over a quarter at 17 of 48 sites of Ni and 12 of 44 of Ir, against 4% of all others.", "The gradients are those of the magnetic state, whose order, uneven filling of the orbitals or slight distortion can give a site a gradient or an asymmetry that the structure's symmetry forbids. Where it makes a site's atoms differ, the largest is given. An NQR line leaves out the hyperfine field of that order, which would split it.", "The remaining notes are on the crystal's structure and ground state.", "In our tests on oxides, the gap in r²SCAN with a U missed measured ones by 0.5 eV on average, and was about as often too wide as too narrow.", "r²SCAN+U can choose the wrong magnetic order, or give one to a crystal that really has none."], "caution": "Some of these results are doubtful; see the notes after them.", "structure": {"cell": {"a": 8.3, "b": 9.401, "c": 7.722}, "sites": [["Ni", "8a", 0, 0, 0], ["Mn", "16b", 0.1168, 0.127, 0.6083], ["O", "16b", 0.0999, 0.115, 0.3593], ["O", "16b", 0.1152, 0.3798, 0.1059]], "relaxed_in": "r²SCAN+U (U = 2.4 eV on Ni and 1.7 eV on Mn)", "starting_structure": "a calculated one from the Materials Project"}, "values": {"sites": {"Ni": {"Vzz_1e21_V_per_m2": 6.06, "asymmetry": 0.99, "isotope": "61Ni", "quadrupole_coupling_size_MHz": 23.7, "highest_NQR_line_MHz": 13.7}, "Mn": {"Vzz_1e21_V_per_m2": 1.2, "asymmetry": 0.96, "Vzz_axis": "at 49° to its shortest bond (to O)", "isotope": "55Mn", "quadrupole_coupling_size_MHz": 9.57, "highest_NQR_line_MHz": 2.55}, "O1": {"Vzz_1e21_V_per_m2": -3.01, "asymmetry": 0.4, "isotope": "17O", "quadrupole_coupling_size_MHz": 1.87, "highest_NQR_line_MHz": 0.543}, "O2": {"Vzz_1e21_V_per_m2": -3.72, "asymmetry": 0.61, "isotope": "17O", "quadrupole_coupling_size_MHz": 2.3, "highest_NQR_line_MHz": 0.65}}}, "ground_state": {"method": "r²SCAN+U", "program": "our DFT code", "energy_above_hull_meV_per_atom": 68, "magnetic_order": "antiferromagnetic"}, "notes_on_the_results": {"notes": ["By Löwdin's projections, Mn's d orbitals hold 5.06 electrons, and dxy + dx²−y² − (dxz + dyz)/2 − dz² is +0.13, with z along the axis of Vzz. These counts move charge from anions to cations, so they compare only between sites with like neighbours, and to about 0.03 electron. A positive imbalance makes Vzz more positive, but uneven p orbitals, which aren't counted, often outweigh it.", "Where the asymmetry is near 1, Vzz's sign and axis say little.", "The remaining notes are on the crystal's structure and ground state.", "The crystal lies 68 meV per atom above another structure of this formula, one built by analogy with a form of NiAl₂O₄, in space group P4_122.", "The electrons with a U may settle in several states, and this is the lowest that a search found in this cell."]}, "run_times": {"this_property": ["Our DFT code, r²SCAN+U single point with electric field gradients (14 atoms, 256 k-points, spin-polarised): 54 s on 16 vCPUs (Intel Xeon).", "Our DFT code, r²SCAN+U single point (14 atoms, 256 k-points, spin-polarised): 59 s on 16 vCPUs (Intel Xeon).", "Together these used 30 vCPU-minutes."]}}